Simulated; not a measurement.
{"formula": "MgZnSe2", "space_group": "P-4m2", "property": "a dopant's or impurity's charge states, levels and formation energy", "of": {"defect": "Gd on Zn's site"}, "series": ["Guests on Zn's site in MgZnSe2 (P-4m2)", "Gd on Zn's site in different crystals"], "results": {"r²SCAN+rVV10": {"method": {"name": "r²SCAN+rVV10 supercell at one k-point, searched from several starting structures in PBEsol, corrected for its size, and set against HSE06's band edges, with the energies of the states that are stable or nearly so from a larger supercell of 96 atoms, with the 4f electrons of Gd held in the core, as many as Gd³⁺ has", "program": "VASP 6.6.1 for the supercells and the alignment of the band edges, and our DFT code for the host's permittivities, gap in HSE06 and competing phases, with our own scripts for the search, the relaxations and the size correction", "known_error": "As it's run here, 16 levels of single donors were 0.12 eV from measured ones on average, or 39% of their mean depth. It gave no value for 4 more, which may be the harder ones. The tests of the method as it's run here weren't blind: the calculation, and our rules for which values count, were refined after results on those cases had been seen, though nothing was fitted to them. With earlier builds and no larger supercell, a blind test missed our pass mark on 20 donors, whose depths were 0.15 eV from measured ones on average (75% of the mean depth). Any level at which the 4f shell of Gd gains or loses an electron is missing, and so is any charge that needs one. Formation energies were checked only for 8 interstitial 3d metals in Si, and were 0.43 eV (16%) from measured ones on average, and mostly too low.", "formation_energies": "They are VASP's, all raised by 0.05 eV, which is our DFT code's difference from it on single points at a charge of +1, each with its own elements. That is because VASP's PAW files here are lighter."}, "values": {"host_band_gap_in_HSE06_eV": 2.94, "stable_charges": [1, 0], "transition_levels": [{"charges": "+1/0", "rests_on": "a hydrogen-like model with r²SCAN's band mass", "above_valence_band_eV": 2.9, "below_conduction_band_eV": 0.04, "kind": "shallow donor"}], "formation_energy_with_fermi_level_at_valence_band_top_eV": {"+1": -3.6, "0": -0.7, "-1": 2.32}, "formation_energy_with_fermi_level_in_mid_gap_eV": -2.13, "growth_for_these_energies": {"chemical_potentials_from_elements_at_0_K_eV": {"Gd": 0.0, "Zn": 0.0}}}, "bader_charges": {"method": "Bader's partition of r²SCAN+rVV10's density in our DFT code, on VASP's structures and spins, in units of e. They are usually much smaller than formal charges.", "by_the_cell's_charge": {"+1": {"guest": 1.85, "atom_that_it_replaces": 0.85, "nearest_neighbours": [{"element": "Se", "count": 4, "mean_charge": -1.33, "in_the_perfect_crystal": -1.25}]}}}, "second_code": {"method": "Our DFT code repeated the stable states in r²SCAN+rVV10 as single points on VASP's structures and spins, with its own PAW files and its own energies of the elements. It then searched each for a lower electronic state, with the spin free and the atoms held. The structures, the band edges, any change in a larger supercell and any hydrogen-like estimate are taken from the first calculation, so those aren't checked.", "formation_energy_from_the_elements_in_mid_gap": {"VASP_eV": -2.18, "dft_eV": -2.13, "difference_as_percent": 2.4}, "search_by_charge": {"+1": "It found no state more than 0.05 eV lower."}}}, "HSE06": {"method": {"name": "HSE06 supercell at one k-point, with the atoms relaxed from where r²SCAN+rVV10 left them after a search in PBEsol, and corrected for its size, with r²SCAN+rVV10's changes of energy in a larger supercell of 96 atoms, with the 4f electrons of Gd held in the core, as many as Gd³⁺ has", "program": "Our DFT code, after the semilocal runs in VASP 6.6.1, with our own scripts for the search, the relaxations and the size correction", "known_error": "As it's run here, 19 levels of single donors were 0.10 eV from measured ones on average, or 32% of their mean depth. It gave no value for 1 more, which may be the harder ones. The tests of the method as it's run here weren't blind: the calculation, and our rules for which values count, were refined after results on those cases had been seen, though nothing was fitted to them. With an earlier build of VASP, no larger supercell and the atoms held, a blind test missed our pass mark on 20 donors, whose depths were 0.13 eV from measured ones on average (59% of the mean depth). Any level at which the 4f shell of Gd gains or loses an electron is missing, and so is any charge that needs one."}, "values": {"host_band_gap_eV": 2.94, "stable_charges": [1, 0], "transition_levels": [{"charges": "+1/0", "rests_on": "a hydrogen-like model with r²SCAN's band mass", "above_valence_band_eV": 2.9, "below_conduction_band_eV": 0.04, "kind": "shallow donor"}]}}, "DD-RSH-CAM": {"method": {"name": "DD-RSH-CAM supercell at one k-point, with the atoms relaxed from where r²SCAN+rVV10 left them after a search in PBEsol, and corrected for its size, with r²SCAN+rVV10's changes of energy in a larger supercell of 96 atoms, with the 4f electrons of Gd held in the core, as many as Gd³⁺ has", "program": "Our DFT code, after the semilocal runs in VASP 6.6.1, with our own scripts for the search, the relaxations and the size correction", "known_error": "As it's run here, 20 levels of single donors were 0.15 eV from measured ones on average, or 50% of their mean depth, and mostly too deep. The tests of the method as it's run here weren't blind: the calculation, and our rules for which values count, were refined after results on those cases had been seen, though nothing was fitted to them. With an earlier build of VASP, no larger supercell and the atoms held, a blind test missed our pass mark on 17 donors, whose depths were 0.19 eV from measured ones on average (79% of the mean depth). Any level at which the 4f shell of Gd gains or loses an electron is missing, and so is any charge that needs one."}, "values": {"host_band_gap_eV": 3.75, "stable_charges": [1, -1], "further_charges_may_be_stable": true, "transition_levels": [{"charges": "+1/-1", "above_valence_band_eV": 3.6, "below_conduction_band_eV": 0.15}]}}}, "agreement": "The functionals r²SCAN+rVV10, HSE06 and DD-RSH-CAM agree that this defect can turn positive (a donor level), but not on whether it can also turn negative (an acceptor level): in r²SCAN+rVV10 and HSE06 it is stable at a charge of +1 and 0; in DD-RSH-CAM at +1 and −1. A level counts here however deep it is, and needn't dope the crystal. Further charges may be stable in DD-RSH-CAM. The one level that can be compared is (+1/0): r²SCAN+rVV10 and HSE06 make it shallow by the same hydrogen-like model, and differ by under 1% of the gap. These results aren't independent: the hybrids start from r²SCAN+rVV10's structures and spins, or from each other's, and try no other charge, and r²SCAN+rVV10 takes HSE06's band edges.", "formation_energy_from_the_elements_in_mid_gap": {"about": "The guest comes from its element at 0 K, and any atom that it replaces returns to its own, so no compound limits their chemical potentials. The Fermi level is in the middle of HSE06's gap, and each method has its own lowest charge there. The elements have r²SCAN's structures and magnetic orders in each method, but for weak moments and moves worth under 0.05 eV, and any change that r²SCAN found in a larger supercell is added in each. Unless it's noted otherwise, the r²SCAN and rev-vdW-DF2 values are VASP's, shifted by our DFT code's difference from it on single points in r²SCAN. The HSE06 value comes from the same code and supercells as its levels, with no dispersion forces. The rev-vdW-DF2 value comes from single points in VASP on r²SCAN's structures and spins, at each charge within 0.5 eV of the lowest in r²SCAN. HSE06's and rev-vdW-DF2's formation energies haven't been checked against measurements. The 4f electrons of Gd are held in the core, in the metal too, which may move all these values alike by some tenths of an eV.", "r²SCAN+rVV10": {"program": "VASP, shifted towards our DFT code", "charge": 1, "energy_eV": -2.13}, "HSE06": {"program": "our DFT code", "charge": 1, "energy_eV": -1.93, "by_charge_with_fermi_level_at_valence_band_top_eV": {"+1": -3.4}}, "rev-vdW-DF2": {"program": "VASP, shifted towards our DFT code", "charge": 1, "energy_eV": -1.69}, "agreement": {"on_the_sign": "they agree", "spread_eV": 0.44, "spread_as_percent_of_the_mean_size": 23}}, "explaining_quantities": {"about": "These are for the first supercell, and the charges that came out stable, except those whose energy is only an estimate. Each functional relaxes from the last one's structure, and stops once it's predicted to gain under 8 meV more (16 in r²SCAN, after its first step), so distances may be a few hundredths of an Å off its own minimum, or still the last one's. One k-point can split bonds that should be equal, by as much as 6% for a soft centre in a narrow gap, and so a splitting of that size doesn't show a real distortion. A guest's move off its site may be false too. Orbitals are Kohn–Sham ones at the supercell's one k-point, which misses the band edges, and count from that functional's own valence-band top with no correction for the cell's charge, so they aren't transition levels. The nearest atoms needn't all be bonded.", "host_band_edges_on_r²SCAN+rVV10's_structure_with_the_mean_potentials_aligned": {"r²SCAN+rVV10": {"valence_band_top_eV": 0.0, "conduction_band_bottom_eV": 2.42}, "HSE06": {"valence_band_top_eV": -0.35, "conduction_band_bottom_eV": 2.6}}, "host_static_permittivity_in_r²SCAN_principal_values": [7.8, 8.1, 8.1], "r²SCAN+rVV10": {"moments_and_shares": "within VASP's atomic spheres", "nearest_atoms_of_the_replaced_atom_Å": {"Se": [2.47, 2.47, 2.47, 2.47]}, "by_charge": {"+1": {"no_atom_moved_in_this_functional": true, "nearest_atoms_Å": {"Se": [2.72, 2.72, 2.73, 2.73]}, "guest_off_its_site_Å": 0.04, "largest_move_of_a_host_atom_Å": 0.28, "the_cell's_moment_μB": 0, "highest_filled_orbital": {"eV": -0.29, "percent_on_the_guest": 0}, "lowest_empty_orbital": {"eV": 3.11, "percent_on_the_guest": 54}}}}, "HSE06": {"moments_and_shares": "Hirshfeld's and Voronoi's, in our DFT code", "nearest_atoms_of_the_replaced_atom_Å": {"Se": [2.47, 2.47, 2.47, 2.47]}, "by_charge": {"+1": {"no_atom_moved_in_this_functional": true, "nearest_atoms_Å": {"Se": [2.72, 2.72, 2.73, 2.73]}, "guest_off_its_site_Å": 0.04, "largest_move_of_a_host_atom_Å": 0.28, "the_cell's_moment_μB": 0, "highest_filled_orbital": {"eV": -0.32, "percent_on_the_guest": 0}, "lowest_empty_orbital": {"eV": 3.72, "percent_on_the_guest": 35}}}}, "DD-RSH-CAM": {"moments_and_shares": "Hirshfeld's and Voronoi's, in our DFT code", "nearest_atoms_of_the_replaced_atom_Å": {"Se": [2.48, 2.48, 2.48, 2.48]}, "by_charge": {"+1": {"no_atom_moved_in_this_functional": true, "nearest_atoms_Å": {"Se": [2.73, 2.73, 2.74, 2.74]}, "guest_off_its_site_Å": 0.04, "largest_move_of_a_host_atom_Å": 0.28, "the_cell's_moment_μB": 0, "highest_filled_orbital": {"eV": -0.33, "percent_on_the_guest": 0}, "lowest_empty_orbital": {"eV": 4.47, "percent_on_the_guest": 39}}, "-1": {"nearest_atoms_Å": {"Se": [2.74, 2.76, 2.76, 2.88], "Zn": [2.95]}, "guest_off_its_site_Å": 0.27, "largest_move_of_a_host_atom_Å": 1.33, "the_cell's_moment_μB": 0, "highest_filled_orbital": {"eV": 2.16, "percent_on_the_guest": 13}, "lowest_empty_orbital": {"eV": 4.71, "percent_on_the_guest": 18}}}}}, "structure": {"host": {"relaxed_in": "r²SCAN+rVV10", "relaxed_by": "our DFT code", "cell": {"a": 4.081, "c": 5.816}, "sites": [["Mg", "1a", 0, 0, 0], ["Zn", "1c", 0.5, 0.5, 0.5], ["Se", "2g", 0, 0.5, 0.2628]], "starting_structure": "an ordered model of a disordered alloy, made by putting other elements into a structure from the Materials Project or the Crystallography Open Database and relaxing it with the learned potential PET-OMat"}, "defect_in_r²SCAN+rVV10": {"supercell_vectors_Å": [[-4.081, -8.161, -5.816], [4.081, -8.161, 5.816], [-8.161, 4.081, 5.816]], "the_16_nearest_atoms_from_the_guest_by_charge_Å": {"+1": [["Se", 0.02, 2.25, 1.52], ["Se", 0.03, -2.26, 1.52], ["Se", 2.26, 0.0, -1.53], ["Se", -2.24, -0.01, -1.56], ["Zn", 0.01, 4.16, -0.07], ["Zn", 0.04, -4.17, -0.06], ["Mg", -2.08, 2.08, 2.98], ["Zn", -4.19, -0.03, -0.02], ["Mg", -2.08, -2.09, 2.97], ["Mg", 2.12, 2.08, 2.97], ["Zn", 4.21, 0.01, 0.04], ["Mg", 2.14, -2.1, 2.95], ["Mg", 2.09, -2.1, -3.0], ["Mg", -2.06, 2.07, -3.04], ["Mg", 2.09, 2.09, -3.01], ["Mg", -2.07, -2.1, -3.02]]}}}, "notes": {"on all the methods": ["Charges from +1 to −3 were calculated, in a supercell of 48 atoms whose images lie 10.8 Å apart. There, at one mean-value k-point, away from Γ, VASP relaxed 53 defect structures with PBEsol, and then, with r²SCAN+rVV10, the best at each charge that the defect held. A relaxation stops, often at its first step in the second functional, once it is predicted to gain under 4 meV more in the first or 8 meV in the second (16 after its first step), and that gain is counted. One that runs out of steps may have up to 50 meV left. The size correction (after Kumagai and Oba) uses a static permittivity of 7.8 to 8.1 by axis. Of the structures in PBEsol, 28 began from random distortions, at charges of +1, 0 and −1. Where PBEsol left other forms near the best there, the lowest few were relaxed in r²SCAN+rVV10 too. Last, seven in PBEsol began from the best structure of a nearby charge. That stage found no clearly lower state that is counted.", "The 4f electrons of Gd are held in the core, so any band edge, level or trapping that they would bring is left out.", "Only the nearest neighbours are listed, so longer bonds may be left out.", "Every value leaves out spin–orbit coupling, which in r²SCAN+rVV10 narrows the host's gap by 0.12 eV (5%).", "The host was relaxed with its symmetry kept. On a coarser k-mesh that both codes took, VASP's gap with the supercell's PAW files differs from our DFT code's in HSE06 by −0.015 eV (−0.5%), and in DD-RSH-CAM by −0.023 eV (−0.6%).", "DD-RSH-CAM's share of exact exchange comes from the electronic permittivity in r²SCAN, and wasn't made self-consistent. Fitted to the screening in the random-phase approximation on r²SCAN's bands, its inverse range is 1.19 Å⁻¹.", "The search can still miss a lower structure. In 91 settled defects of a random sample, twelve further random starting structures at each charge that they held lowered the least energy at some Fermi level by over 0.1 eV in 11, in r²SCAN's first supercell. The median of those falls was 0.4 eV (17% of the gap), and the largest 1.9 eV. Counting unstable charges too, 27 of 424 states fell by over 0.1 eV. This record's values include no such further random structures.", "To scale any error here, 0.1 eV is 3.4% of this crystal's gap in HSE06. The tests and other runs of ours that the methods' notes cite mostly used earlier builds of the programs."], "on r²SCAN+rVV10": ["Aligned by the mean electrostatic potential, HSE06's valence-band top lies 0.35 eV below r²SCAN+rVV10's, and its conduction-band bottom 0.18 eV above r²SCAN+rVV10's, whose gap is 2.42 eV with the supercell's settings. Unless it is said below, a deep level stays put while those edges move, so its depth changes by that edge's shift.", "With r²SCAN+rVV10, VASP also relaxed the states that are stable or nearly so in a larger supercell, of 96 atoms whose images lie 14.2 Å apart, and corrected them likewise. That changed their energies by +0.02 eV at +1, −0.02 eV at 0 and +0.04 eV at −1. The results include those changes, while the structures are the first cell's. Any other charge takes the change of the nearest one that was repeated. Counting from the valence-band top, the first cell alone gave (+1/0) shallow, about 0.038 eV from the conduction-band bottom by a hydrogen-like model.", "The level (+1/0) is shallow: no deeper state of its electron was found by a search that began in PBEsol, and a hydrogen-like model with a calculated band mass of 0.18 free-electron masses binds it by roughly 0.038 eV. No negative state was found to be stable in the gap (though the crossing (+1/−1) lies only 0.02 eV inside the conduction band).", "At a charge of +1, it has 4 Se at 2.72 Å, where Zn had 4 Se at 2.46 Å.", "At a charge of −1 it or the atoms near it can rearrange, but the best such structure that was found misses being stable by 0.08 eV where it comes nearest: it has 4 Se at 2.74 to 2.86 Å and 1 Zn at 2.88 Å, where Zn had 4 Se at 2.46 Å, and lies 0.3 Å off the site, and one Zn atom has moved 1.5 Å towards the defect's site.", "With the Fermi level at the valence-band top, the formation energy is 6.27 eV at a charge of −2 and 9.56 eV at −3. By these runs those charges are never stable, and in a larger cell the defect may not keep them.", "HSE06 often makes so wide a gap too narrow, by a few tenths of an eV or, in the widest, by over 2 eV, so levels may lie further from one edge or both than is given, and one just inside the true gap may be missed. The edges' error also passes into the formation energies of charged states, and of those with a shallow or localised carrier.", "The formation energies count from the elements at 0 K, and not from a real growth, since a compound that limits that is held out so that predictions can be checked on it. So they don't tell how readily the defect forms, and may be below zero."], "on HSE06": ["Our DFT code then relaxed the perfect cell and six of the defect's structures in HSE06, on the same lattice but without dispersion forces. The perfect cell's atoms moved by up to 0.01 Å, which gained 0.00 eV, and the defect's structures were given the same moves beforehand. The valence-band top and the gap of 2.94 eV are HSE06's by our DFT code for the crystal's own cell, whose atoms were relaxed likewise, but on a k-mesh and with its symmetry kept. That hardly changed the gap.", "At each structure's end our DFT code searched for a lower electronic state, with the net spin free. The atoms were held in that search, so it can miss a state that is lower only once they have moved. For the states that count it found none more than 0.03 eV lower.", "With r²SCAN+rVV10, VASP also relaxed the states that are stable or nearly so in a larger supercell, of 96 atoms whose images lie 14.2 Å apart, and corrected them likewise. That changed their energies by +0.02 eV at +1, −0.02 eV at 0 and +0.04 eV at −1. HSE06 wasn't run in that cell, and its energies at those charges are given the same changes. Any other charge takes the change of the nearest one that was repeated.", "As the Fermi level rises through the gap, the defect's charge goes from +1 to 0. (+1/0) is shallow: no deeper state of its electron was found, and a hydrogen-like model with a calculated band mass of 0.18 free-electron masses binds it by roughly 0.038 eV. No negative state was found to be stable in the gap (though the crossing (+1/−1) lies only 0.12 eV inside the conduction band).", "Counting from the valence-band top, the study from r²SCAN+rVV10's energies, in the same gap, has (+1/0) shallow, about 0.038 eV from the conduction-band bottom by a hydrogen-like model.", "At a charge of +1, it has 4 Se at 2.73 Å, where Zn had 4 Se at 2.47 Å.", "At a charge of −1 it can rearrange, but the best such structure that was found misses being stable by 0.27 eV where it comes nearest: it has 4 Se at 2.73 to 2.86 Å and 1 Zn at 2.91 Å, where Zn had 4 Se at 2.47 Å, and lies 0.3 Å off the site, and one Zn atom has moved 1.4 Å towards the defect's site.", "The defect's own relaxation in HSE06 gained 0.00 eV at +1, 0.01 eV at 0, 0.01 eV at −1, 0.01 eV at −2 and 0.01 eV at −3.", "A shallow level's depth isn't the hybrid's own, since the model takes the mass and permittivity that the study in r²SCAN used. HSE06 often makes so wide a gap too narrow, by a few tenths of an eV or, in the widest, by over 2 eV, so levels may lie further from one edge or both than is given, and one just inside the true gap may be missed."], "on DD-RSH-CAM": ["Our DFT code then relaxed the perfect cell and six of the defect's structures in DD-RSH-CAM, on the same lattice but without dispersion forces. The perfect cell's atoms moved by up to 0.02 Å, which gained 0.04 eV, and the defect's structures were given the same moves beforehand. The valence-band top and the gap of 3.75 eV are DD-RSH-CAM's by our DFT code for the crystal's own cell, whose atoms were relaxed likewise, but on a k-mesh and with its symmetry kept. That widened the gap by 0.01 eV. DD-RSH-CAM's share of exact exchange falls from 100% at short range to 19% at long range, which is the inverse of the crystal's electronic permittivity, and is half way between at 0.4 Å.", "At each structure's end our DFT code searched for a lower electronic state, with the net spin free. The atoms were held in that search, so it can miss a state that is lower only once they have moved. For the states that count it found none more than 0.03 eV lower.", "With r²SCAN+rVV10, VASP also relaxed the states that are stable or nearly so in a larger supercell, of 96 atoms whose images lie 14.2 Å apart, and corrected them likewise. That changed their energies by +0.02 eV at +1, −0.02 eV at 0 and +0.04 eV at −1. DD-RSH-CAM wasn't run in that cell, and its energies at those charges are given the same changes. Any other charge takes the change of the nearest one that was repeated.", "As the Fermi level rises through the gap, the defect's charge goes from +1 to −1. (+1/−1) lies 3.60 eV above the valence-band top and 0.15 eV below the conduction-band bottom. It takes more than one electron at once, but there the charge 0 lies 0.04 eV higher, so near that a negative U isn't shown.", "Counting from the valence-band top, the study from r²SCAN+rVV10's energies, in HSE06's gap of 2.9 eV, has (+1/0) shallow, about 0.038 eV from the conduction-band bottom by a hydrogen-like model.", "At a charge of +1, it has 4 Se at 2.73 Å, where Zn had 4 Se at 2.47 Å. At a charge of −1, it has 4 Se at 2.74 to 2.88 Å and 1 Zn at 2.95 Å, where Zn had 4 Se at 2.47 Å, and lies 0.3 Å off the site, and one Zn atom has moved 1.3 Å towards the defect's site.", "The defect's own relaxation in DD-RSH-CAM gained 0.00 eV at +1, 0.02 eV at 0, 0.03 eV at −1, 0.04 eV at −2 and 0.05 eV at −3.", "The following capture's numbers are only for information, and aren't settled, since one of its two states isn't counted as stable. At a charge of −1 the defect can capture a hole from the valence-band top, which frees 3.56 eV. The atoms then move, by 12.1 amu^½ Å in mass-weighted distance, and give 0.95 eV to phonons, so the emission peaks at 2.61 eV. Of that relaxation, 0.11 eV is the correction for the cell's size, mostly for the ions' polarisation beyond it. The motion and its forces are only those within the cell. By the forces that set off that motion, the phonons' mean energy is 22 meV, and so the Huang–Rhys factor is 43. That makes the band 0.34 eV wide at half its height in the cold, and 0.54 eV at 300 K. The two states' parabolas cross 1.8 eV up, which is the classical barrier to capture without light. Any error in DD-RSH-CAM's gap passes into these energies. This capture is at the level (0/−1), 3.56 eV above the valence-band top and 0.19 eV below the conduction-band bottom. That isn't among the levels above, since the state at a charge of 0 misses being stable by 0.04 eV where it comes nearest. In that state, with one unpaired electron and 37% of the atoms' spin on one Gd, it has 4 Se at 2.74 to 2.87 Å, where Zn had 4 Se at 2.47 Å, and lies 0.4 Å off the site.", "This Gd has its usual valence at a charge of +1, so at −1 the last electrons may be trapped on the host's atoms beside it."]}, "run_times": ["HSE06 single point, with a search for lower states, in our DFT code (48 atoms): 231 s on 8 vCPUs (AMD EPYC).", "HSE06 relaxation, with a search for lower states, in our DFT code, 7 runs (48 atoms): 162 to 988 s each on 8 vCPUs (AMD EPYC, Intel Xeon).", "HSE06 band edges of the host in our DFT code, 2 runs (4 atoms): 8 s each on 16 vCPUs (AMD EPYC).", "HSE06 relaxation of the host's own cell in our DFT code (4 atoms): 27 s on 8 vCPUs (Intel Xeon).", "DD-RSH-CAM single point, with a search for lower states, in our DFT code, 2 runs (48 atoms): 422 to 574 s each on 8 vCPUs (AMD EPYC).", "DD-RSH-CAM relaxation, with a search for lower states, in our DFT code, 7 runs (48 atoms): 266 to 1,699 s each on 8 vCPUs (AMD EPYC, Intel Xeon).", "DD-RSH-CAM band edges of the host in our DFT code, 2 runs (4 atoms): 11 s each on 16 vCPUs (AMD EPYC).", "DD-RSH-CAM relaxation of the host's own cell in our DFT code (4 atoms): 16 s on 8 vCPUs (Intel Xeon).", "HSE06 single point of a reference in our DFT code, 2 runs (2 atoms): 19 to 30 s each on 8 vCPUs (AMD EPYC).", "r²SCAN+rVV10 single point, with a search for lower states, in our DFT code, 2 runs (48 atoms): 39 to 41 s each on 8 vCPUs (AMD EPYC).", "r²SCAN+rVV10 single point of a reference in our DFT code, 2 runs (2 atoms): 4 to 6 s each on 8 vCPUs (AMD EPYC)."]}